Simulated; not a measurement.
{"series": "The ions of BMe₃₋ₙ(OMe)ₙ, in the gas", "what_changes": "the number of Me ligands that OMe replaces, n", "about": "These values are gathered from the members' own records, and the series may have further members that aren't given here. A pair of members is compared in the methods that have both. The methods disagree on it if two put it in opposite orders, each by more than any stated margin, and it's otherwise too close to tell if one is within that margin. Signs are counted likewise. A percentage is null where the mean size is within the margin. Agreement between methods doesn't show that they're right.", "quantities": [{"quantity": "the vertical ionisation energy, in eV", "methods_and_checks": ["Single points in PySCF, in a triple-zeta basis with diffuse functions (quadruple zeta for CCSD(T)), on ωB97X-D3(BJ) structures, with a shared spin–orbit shift and, unless the value is vertical, zero-point energy. A member may never have been made. The check that follows covers only the members that are marked as within it. On 58 measured vertical ionisation energies of main-group molecules (all closed-shell, and mostly halides, hydrides and organics), ωB97M-V is off by a mean of 0.14 eV (1.3%), which passes the limit of 3% that was set beforehand, as do its trends."], "members": [{"member": "BMe3", "note": "It's within the check.", "ωB97M-V": 10.82, "PBE0-D3(BJ)": 10.58, "r²SCAN-D4": 10.39, "B2GP-PLYP-D3(BJ)": 10.84, "CCSD(T)": 11.01}, {"member": "BMe2(OMe)", "ωB97M-V": 10.4, "PBE0-D3(BJ)": 10.15, "r²SCAN-D4": 9.92, "B2GP-PLYP-D3(BJ)": 10.37, "CCSD(T)": 10.58}, {"member": "BMe(OMe)2", "ωB97M-V": 10.47, "PBE0-D3(BJ)": 10.15, "r²SCAN-D4": 9.9, "B2GP-PLYP-D3(BJ)": 10.6, "CCSD(T)": 10.68}, {"member": "B(OMe)3", "ωB97M-V": 10.5, "PBE0-D3(BJ)": 10.13, "r²SCAN-D4": 9.78, "B2GP-PLYP-D3(BJ)": 10.54, "CCSD(T)": 10.74}], "agreement": {"margin": 0.05, "all methods": {"on_each_member's_sign": {"agree": 4, "disagree": 0}, "on_each_pair's_order": {"agree": 3, "disagree": 2, "too_close_to_tell": 1}}, "PBE0-D3(BJ) against ωB97M-V": {"on_each_member's_sign": {"agree": 4, "disagree": 0}, "on_each_pair's_order": {"agree": 3, "disagree": 0, "too_close_to_tell": 3}, "mean_difference": -0.295, "mean_absolute_difference_as_percent_of_the_mean_size": 2.8, "mean_absolute_difference_in_changes_between_members_as_percent_of_their_mean_size": 35.7}, "r²SCAN-D4 against ωB97M-V": {"on_each_member's_sign": {"agree": 4, "disagree": 0}, "on_each_pair's_order": {"agree": 3, "disagree": 1, "too_close_to_tell": 2}, "mean_difference": -0.55, "mean_absolute_difference_as_percent_of_the_mean_size": 5.2, "mean_absolute_difference_in_changes_between_members_as_percent_of_their_mean_size": 74.4}, "B2GP-PLYP-D3(BJ) against ωB97M-V": {"on_each_member's_sign": {"agree": 4, "disagree": 0}, "on_each_pair's_order": {"agree": 5, "disagree": 0, "too_close_to_tell": 1}, "mean_difference": 0.04, "mean_absolute_difference_as_percent_of_the_mean_size": 0.5, "mean_absolute_difference_in_changes_between_members_as_percent_of_their_mean_size": 38.8}, "CCSD(T) against ωB97M-V": {"on_each_member's_sign": {"agree": 4, "disagree": 0}, "on_each_pair's_order": {"agree": 5, "disagree": 0, "too_close_to_tell": 1}, "mean_difference": 0.205, "mean_absolute_difference_as_percent_of_the_mean_size": 1.9, "mean_absolute_difference_in_changes_between_members_as_percent_of_their_mean_size": 15.5}}}, {"quantity": "the adiabatic ionisation energy, in eV", "methods_and_checks": ["Single points in PySCF, in a triple-zeta basis with diffuse functions (quadruple zeta for CCSD(T)), on ωB97X-D3(BJ) structures, with a shared spin–orbit shift and, unless the value is vertical, zero-point energy. A member may never have been made. Each ion has the lowest form that any start reached. Other isomers weren't searched for, and may lie lower. The check that follows covers only the members that are marked as within it. On 34 measured adiabatic ionisation energies of main-group molecules (mostly small hydrides, halides and alkyls, and none of Ga, In, Sn or Zn), ωB97M-V is off by a mean of 0.16 eV (1.6%), which passes the limit of 3% that was set beforehand, as do its trends."], "members": [{"member": "BMe3", "note": "It's within the check.", "ωB97M-V": 9.79, "PBE0-D3(BJ)": 9.61, "r²SCAN-D4": 9.47, "B2GP-PLYP-D3(BJ)": 9.8, "CCSD(T)": 9.95}, {"member": "BMe2(OMe)", "ωB97M-V": 9.58, "PBE0-D3(BJ)": 9.39, "r²SCAN-D4": 9.23, "B2GP-PLYP-D3(BJ)": 9.54, "CCSD(T)": 9.71}, {"member": "BMe(OMe)2", "ωB97M-V": 9.93, "PBE0-D3(BJ)": 9.75, "r²SCAN-D4": 9.6, "B2GP-PLYP-D3(BJ)": 10.01, "CCSD(T)": 10.12}, {"member": "B(OMe)3", "ωB97M-V": 10.01, "PBE0-D3(BJ)": 9.8, "r²SCAN-D4": 9.6, "B2GP-PLYP-D3(BJ)": 10.1, "CCSD(T)": 10.22}], "agreement": {"margin": 0.05, "all methods": {"on_each_member's_sign": {"agree": 4, "disagree": 0}, "on_each_pair's_order": {"agree": 5, "disagree": 0, "too_close_to_tell": 1}}, "PBE0-D3(BJ) against ωB97M-V": {"on_each_member's_sign": {"agree": 4, "disagree": 0}, "on_each_pair's_order": {"agree": 5, "disagree": 0, "too_close_to_tell": 1}, "mean_difference": -0.19, "mean_absolute_difference_as_percent_of_the_mean_size": 1.9, "mean_absolute_difference_in_changes_between_members_as_percent_of_their_mean_size": 7.0}, "r²SCAN-D4 against ωB97M-V": {"on_each_member's_sign": {"agree": 4, "disagree": 0}, "on_each_pair's_order": {"agree": 5, "disagree": 0, "too_close_to_tell": 1}, "mean_difference": -0.352, "mean_absolute_difference_as_percent_of_the_mean_size": 3.6, "mean_absolute_difference_in_changes_between_members_as_percent_of_their_mean_size": 20.3}, "B2GP-PLYP-D3(BJ) against ωB97M-V": {"on_each_member's_sign": {"agree": 4, "disagree": 0}, "on_each_pair's_order": {"agree": 6, "disagree": 0}, "mean_difference": 0.035, "mean_absolute_difference_as_percent_of_the_mean_size": 0.6, "mean_absolute_difference_in_changes_between_members_as_percent_of_their_mean_size": 32.2}, "CCSD(T) against ωB97M-V": {"on_each_member's_sign": {"agree": 4, "disagree": 0}, "on_each_pair's_order": {"agree": 6, "disagree": 0}, "mean_difference": 0.173, "mean_absolute_difference_as_percent_of_the_mean_size": 1.8, "mean_absolute_difference_in_changes_between_members_as_percent_of_their_mean_size": 18.9}}}, {"quantity": "the peak of the total cross section for ionisation by electrons, in Å²", "methods_and_checks": ["The binary-encounter-Bethe (BEB) model, on PySCF's Hartree–Fock orbitals with its threshold moved to DFT's ionisation energy, or on G₀W₀'s levels from ωB97X-D3(BJ). Both have core potentials beyond Ne. On 13 measured peak cross sections of main-group molecules (etchants, CO2 and halides of Si, Ga, Ge and Sn), BEB on Hartree–Fock's levels is off by a mean of 1.54 Å² (20.6%), and it misses the limits that were set beforehand (20% in values, 50% in their differences, and 85% of those with the right sign). On those 13, BEB on G₀W₀'s levels is off by 22.7%, and misses the limits too. On 7 more (alcohols, oxides of nitrogen and C2H2), which are too few to judge, the two are off by 12.5% and 20.6%, or 16.1% and 19.5% with a rough value for SiMe4."], "members": [{"member": "BMe3", "BEB on Hartree–Fock's levels": 11.1, "BEB on G₀W₀'s levels": 11.8}, {"member": "BMe2(OMe)", "BEB on Hartree–Fock's levels": 11.8, "BEB on G₀W₀'s levels": 13.0}, {"member": "BMe(OMe)2", "BEB on Hartree–Fock's levels": 12.8, "BEB on G₀W₀'s levels": 14.3}, {"member": "B(OMe)3", "BEB on Hartree–Fock's levels": 14.2, "BEB on G₀W₀'s levels": 15.8}], "agreement": {"BEB on G₀W₀'s levels against BEB on Hartree–Fock's levels": {"on_each_member's_sign": {"agree": 4, "disagree": 0}, "on_each_pair's_order": {"agree": 6, "disagree": 0}, "mean_difference": 1.25, "mean_absolute_difference_as_percent_of_the_mean_size": 10.0, "mean_absolute_difference_in_changes_between_members_as_percent_of_their_mean_size": 29.1}}}, {"quantity": "the mean static electronic polarisability, in Å³", "methods_and_checks": ["ωB97M-V without its VV10 term, in PySCF, with all electrons in x2c-TZVPPall and diffuse functions. The polarisability is the electronic part alone, from the dipole in small static fields. The check that follows covers only the members that are marked as within it. On 16 measured polarisabilities (of hydrides, halides, three metallocenes and OsO4), ωB97M-V is off by a mean of 0.31 Å³ (3.6%), which passes the limit of 6% that was set beforehand, as do its trends."], "members": [{"member": "BMe3", "ωB97M-V": 8.11}, {"member": "BMe2(OMe)", "ωB97M-V": 8.61}, {"member": "BMe(OMe)2", "ωB97M-V": 9.14}, {"member": "B(OMe)3", "ωB97M-V": 9.68}]}]}